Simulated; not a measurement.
{"formula": "CaAg2SiF8", "space_group": "P2/m", "property": "refractive index and optical absorption", "method": {"name": "r²SCAN by independent particles, moved to HSE06's gap, without excitons, local fields, phonons or spin–orbit coupling", "program": "dft", "known_error": "In our tests on 54 crystals with direct gaps over 1.2 eV, it missed the refractive index measured below the gap by 3% on average, while Abbe numbers were about a quarter too high, and absorption near the edge was often only half the measured."}, "notes": ["The onsets rest on HSE06's gap, which is too narrow in such halides, and leave out excitons, which lower a real edge and so take back part of that error. In our tests on five, that gap lay from 1.5 eV under the measured edge of absorption to 0.3 above it.", "The remaining notes are on the crystal's structure and ground state.", "r²SCAN puts Cu's and Ag's filled d levels too high, so such a compound's gap is typically 1 to 2 eV too narrow, and can close."], "caution": "Some of these results are doubtful; see the notes after them.", "structure": {"cell": {"a": 4.565, "b": 6.586, "c": 5.648, "beta": 93.02}, "sites": [["Ag", "2i", 0, 0.2735, 0], ["Ca", "1g", 0.5, 0, 0.5], ["Si", "1h", 0.5, 0.5, 0.5], ["F", "2m", 0.1132, 0, 0.2552], ["F", "2n", 0.194, 0.5, 0.3241], ["F", "4o", 0.3628, 0.3127, 0.6719]], "relaxed_in": "r²SCAN", "starting_structure": "a calculated one from the Alexandria database"}, "values": {"refractive_index_at_long_wavelengths": 1.5, "electronic_permittivity": 2.25, "refractive_index_at_589_nm": 1.51, "refractive_index_at_589_nm_by_polarisation": {"at 43° from a": 1.49, "at 46° from c": 1.51, "along b": 1.53}, "birefringence_at_long_wavelengths": 0.036, "birefringence_at_589_nm": 0.039, "abbe_number": 65, "onset_of_direct_absorption_at_1_per_μm_eV": 4.99, "onset_above_band_gap_eV": 0.92, "onset_of_direct_absorption_at_10_per_μm_eV": 7.51, "direct_absorption_at_589_nm_per_μm": 0, "efficiency_of_an_ideal_solar_cell_0.5_μm_thick_by_direct_absorption_percent": 0.0}, "ground_state": {"method": "r²SCAN", "program": "dft", "energy_above_hull_meV_per_atom": 81, "magnetic_order": "none"}, "notes_on_the_results": {"notes": ["Every transition is moved up by 1.53 eV, which makes the least direct gap 4.09 eV, as in HSE06. The band gap in HSE06 is 4.07 eV, and without phonons nothing is absorbed between the two.", "The transition across r²SCAN's least direct gap, at Γ, is forbidden or nearly so: its Kane energy 2|p|²/m is under 0.01 eV. No transition at that point up to 3.0 eV higher has a mean Kane energy of 1 eV.", "Direct absorption that is under 1 per μm, but can still matter in a thick piece, begins at the least direct gap of 4.09 eV.", "Some polarisation reaches 1 per μm at 4.80 eV, and at 5.77 eV all of them do, a spread of 0.97 eV. The first polarisation lies along b and the last at 46° from c, 90° apart.", "Up to 11 eV, the mean ε₂, smoothed by 0.1 eV, has peaks of 0.25 at 6.3 eV, 1.2 at 9.0 eV and 1.2 at 10.0 eV.", "Spin–orbit coupling, which is left out, narrows the band gap by 0.05 eV, and may move the onsets by as much."]}, "run_times": {"this_property": ["HSE06 single point with band energies (12 atoms, 60 k-points, bands at 7 k-points): 16 s on 16 vCPUs (AMD EPYC).", "r²SCAN single point with independent-particle optics (12 atoms, 112 k-points, 96 bands, k·p interpolation between the k-points): 48 s on 4 vCPUs (AMD EPYC).", "r²SCAN single point with independent-particle optics (12 atoms, 112 k-points, 1 k-point for the optics, 25 empty bands): 17 s on 4 vCPUs (AMD EPYC).", "Together these used 8.6 vCPU-minutes."]}}